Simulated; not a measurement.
{"formula": "Ni2GaO4", "space_group": "Fd-3m", "property": "relaxed structure and formation energy", "method": {"name": "r²SCAN+U (U = 2.4 eV on Ni)", "program": "dft", "known_error": "On oxides and halides with a U in our tests, it missed measured formation enthalpies by 0.03 eV per atom and volumes by 1% on average. Its competing phases and elements may have used any of our builds. Put on one zero, their energies agreed within 0.13 meV per atom in nine of ten, but about one magnetic run in fifty ended in another state."}, "notes": ["A learned potential took the relaxation's first steps, and DFT finished it. No distortion of lower symmetry was looked for, except any that an order of spins or orbitals brings, so the crystal may be unstable against one.", "The hull is built from a list of measured and predicted phases of these elements, in the same method. Most of those were relaxed by a learned potential and then loosely by DFT, which in a few left the potential's cell as it was.", "The energies of the metals with a U, and of O₂, F₂ and Cl₂, each have a shift that is fitted to measured formation enthalpies.", "The states at the Fermi level are averaged over about 0.1 eV.", "The formation energy is relative to Ni's fitted energy, α-Ga and O₂'s fitted energy.", "r²SCAN+U can choose the wrong magnetic order, or give one to a crystal that really has none."], "caution": "Some of these results are doubtful; see the notes after them.", "structure": {"origin_choice": 2, "cell": {"a": 8.224}, "sites": [["Ni", "16c", 0, 0, 0], ["Ga", "8b", 0.375, 0.375, 0.375], ["O", "32e", 0.2439, 0.2439, 0.2439]], "relaxed_in": "r²SCAN+U (U = 2.4 eV on Ni)", "before_relaxation": {"source": "a calculated one from the Open Quantum Materials Database", "space_group": "Fd-3m", "origin_choice": 2, "cell": {"a": 8.217}, "sites": [["Ni", "16c", 0, 0, 0], ["Ga", "8b", 0.375, 0.375, 0.375], ["O", "32e", 0.2437, 0.2437, 0.2437]]}}, "values": {"formation_energy_eV_per_atom": -1.497, "energy_above_hull_meV_per_atom": 14, "band_gap_eV": 0.0, "states_at_fermi_level_per_eV_per_atom": 0.39, "unenhanced_sommerfeld_coefficient_mJ_per_K2_per_mol_of_atoms": 0.91, "density_g_per_cm3": 6.0, "volume_Å3_per_atom": 9.93, "magnetic_order": "ferromagnetic", "kind_of_order_is_decided_in_this_method": true, "net_moment_μB_per_formula_unit": 3.0, "dimensions_of_bonding": 3, "is_polar": false, "nearest_neighbours_Å": {"Ga–O": 1.87, "Ni–O": 2.01}, "neighbours": {"Ni": "6 O at 2.01 Å [NiO₆ octahedron]", "Ga": "4 O at 1.87 Å [GaO₄ tetrahedron]", "O": "1 Ga at 1.87 Å and 3 Ni at 2.01 Å"}, "shortest_distances_of_other_pairs_Å": {"Ni–Ni": 2.91, "Ni–Ga": 3.41, "Ga–Ga": 3.56}, "lowest_mixture_of_other_formulas": [{"formula": "NiGa2O4", "space_group": "P4_122", "share_of_atoms": 0.5, "formation_energy_eV_per_atom": -1.951, "structure_is_from": "OQMD"}, {"formula": "Ni7O8", "space_group": "Fm-3m", "share_of_atoms": 0.459, "formation_energy_eV_per_atom": -1.166, "structure_is_from": "our own calculations"}, {"formula": "O2", "share_of_atoms": 0.041}], "energy_above_that_mixture_meV_per_atom": 14}, "notes_on_the_results": {"notes": ["Through its 6 O, Ni shares edges with 6 Ni, and corners with 6 Ga. Through its 4 O, Ga shares corners with 12 Ni.", "Learned potentials relaxed some other structures of this formula and put them higher, and DFT didn't calculate them, so one may still be lower. The nearest is in space group Imma, and is estimated to lie about 55 meV per atom higher.", "The relaxed crystal is itself among the listed phases, one built by analogy.", "Occupations of the d shells' natural orbitals, out of 1 for each spin, with U = 2.4 eV on Ni: Ni, majority 1.00, 0.99 × 2, 0.93 × 2 and minority 1.00 × 3, 0.18 × 2.", "The electrons with a U may settle in several states, and this is the lowest that a search found in this cell.", "The crystal comes out as a metal with its U, which suits insulators: a U favours moments, and an order of charges or orbitals that would open a gap can be missed."]}, "run_times": {"relaxation_and_ground_state": ["The learned potential PET-OMat, first guess at the structure, which DFT may not use (14 atoms): 13 s on 4 vCPUs (Intel Xeon).", "r²SCAN+U single point, 8 runs (14 atoms): from 4 s (4×4×4 k-mesh, spin-polarised) to 18 s (9×9×9 k-mesh, spin-polarised) on 4 vCPUs, summing to 70 s.", "r²SCAN+U single point, 4 runs (28 atoms, spin-polarised): from 13 s (108 k-points, light settings) to 45 s (392 k-points) on 16 vCPUs (AMD EPYC), summing to 85 s.", "r²SCAN+U search for the lowest filling of the orbitals, 2 runs (14 atoms, 16 k-points, spin-polarised, light settings): 4 to 5 s each on 4 vCPUs (AMD EPYC 9R45).", "r²SCAN+U relaxation (14 atoms, 7×7×7 k-mesh, spin-polarised, 4 steps): 18 s on 4 vCPUs (Intel Xeon 6975P-C).", "r²SCAN+U relaxation (28 atoms, 196 k-points, spin-polarised, 9 steps): 66 s on 16 vCPUs (Intel Xeon).", "r²SCAN+U single point with band energies, 2 runs (14 atoms, 9×9×9 k-mesh, spin-polarised): 19 s (bands at 72 k-points) and 25 s (bands at 3 k-points) on 4 vCPUs (Intel Xeon).", "Together these used 51 vCPU-minutes."]}}